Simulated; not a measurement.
{"formula": "SrCa2ZnF8", "space_group": "P2/m", "property": "relaxed structure and formation energy", "method": {"name": "r²SCAN", "program": "dft", "known_error": "On oxides and halides in our tests, it missed measured formation enthalpies by 0.07 eV per atom and volumes by 1% on average. Its competing phases and elements may have used any of our builds. Put on one zero, their energies agreed within 0.13 meV per atom in nine of ten, but about one magnetic run in fifty ended in another state."}, "notes": ["A learned potential took the relaxation's first steps, and DFT finished it. No distortion of lower symmetry was looked for, except any that an order of spins or orbitals brings, so the crystal may be unstable against one.", "The hull is built from a list of measured and predicted phases of these elements, in the same method. Most of those were relaxed by a learned potential and then loosely by DFT, which in a few left the potential's cell as it was.", "A label such as F1 counts that element's sites, in the structure's order.", "The formation energy is relative to fcc Sr (ferromagnetic in r²SCAN, unlike the real metal; the moments lower that metal by about 8 meV per Sr atom), fcc Ca, hcp Zn and F₂ molecules.", "Our list of phases has no other structure of this formula, so none was compared.", "The gap of a halide in r²SCAN is typically 25 to 35% too narrow, by our tests."], "caution": "Some of these results are doubtful; see the notes after them.", "structure": {"cell": {"a": 3.96, "b": 7.546, "c": 5.394, "beta": 94.49}, "sites": [["Sr", "1a", 0, 0, 0], ["Ca", "2l", 0.5, 0.2639, 0.5], ["Zn", "1b", 0, 0.5, 0], ["F", "2m", 0.4885, 0, 0.7345], ["F", "2n", 0.4381, 0.5, 0.2313], ["F", "4o", 0.0345, 0.2755, 0.753]], "relaxed_in": "r²SCAN", "before_relaxation": {"source": "a calculated one from the Alexandria database", "space_group": "P2/m", "cell": {"a": 4.018, "b": 7.655, "c": 5.475, "beta": 94.41}, "sites": [["Sr", "1a", 0, 0, 0], ["Ca", "2l", 0.5, 0.2631, 0.5], ["Zn", "1b", 0, 0.5, 0], ["F", "2m", 0.4919, 0, 0.7351], ["F", "2n", 0.4341, 0.5, 0.2336], ["F", "4o", 0.0363, 0.2737, 0.7524]]}}, "values": {"formation_energy_eV_per_atom": -3.762, "energy_above_hull_meV_per_atom": 68, "cohesive_energy_eV_per_atom": 4.97, "band_gap_eV": 6.15, "gap_is_direct": false, "least_direct_gap_eV": 6.24, "density_g_per_cm3": 3.98, "volume_Å3_per_atom": 13.39, "magnetic_order": "none", "dimensions_of_bonding": 3, "is_polar": false, "nearest_neighbours_Å": {"Zn–F": 2.06, "Ca–F": 2.3, "Sr–F": 2.39}, "neighbours": {"Sr": "8 F (2 at 2.39, 4 at 2.48 and 2 at 2.50 Å) [SrF₈ cube]", "Ca": "8 F at 2.30 to 2.43 Å [CaF₈ cube]", "Zn": "8 F (2 at 2.06, 4 at 2.17 and 2 at 2.63 Å) [distorted ZnF₈ cube]", "F1": "2 Ca at 2.36 Å and 2 Sr at 2.39 and 2.50 Å", "F2": "2 Zn at 2.06 and 2.63 Å and 2 Ca at 2.30 Å", "F3": "1 Zn at 2.17 Å, 2 Ca at 2.38 and 2.43 Å and 1 Sr at 2.48 Å"}, "shortest_distances_of_other_pairs_Å": {"Ca–Ca": 3.56, "Ca–Zn": 3.68, "Sr–Zn": 3.77, "Sr–Ca": 3.78, "Sr–Sr": 3.96, "Zn–Zn": 3.96}, "lowest_mixture_of_other_formulas": [{"formula": "CaF2", "space_group": "Fm-3m", "share_of_atoms": 0.5, "formation_energy_eV_per_atom": -4.245, "structure_is_from": "the Materials Project"}, {"formula": "SrF2", "space_group": "Fm-3m", "share_of_atoms": 0.25, "formation_energy_eV_per_atom": -4.24, "structure_is_from": "the Materials Project"}, {"formula": "ZnF2", "space_group": "P4_2/mnm", "share_of_atoms": 0.25, "formation_energy_eV_per_atom": -2.591, "structure_is_from": "the Materials Project"}], "energy_above_that_mixture_meV_per_atom": 68}, "notes_on_the_results": {"notes": ["In a separate calculation of its elastic constants at 0 K, a strain lowered the structure's energy, so it came out mechanically unstable. These values are for it undistorted.", "Through its 8 F, Sr shares edges with 2 Sr, 8 Ca and 2 Zn. Through its 8 F, Ca shares edges with 4 Sr, 4 Ca and 4 Zn. Through its 8 F, Zn shares edges with 2 Sr, 8 Ca and 2 Zn.", "No moments survive from a start with parallel spins.", "The band gap is indirect, from a point near k = (0.36, 0.5, −0.48) to Γ. The least direct gap lies at Γ. Here k is in the reciprocal axes of the conventional cell."]}, "run_times": {"relaxation_and_ground_state": ["The learned potential PET-MAD, first guess at the structure, which DFT may not use (12 atoms): 13 s on 4 vCPUs (AMD EPYC).", "r²SCAN single point, 2 runs (12 atoms): 11 s (60 k-points, spin-polarised) and 15 s (240 k-points) on 4 vCPUs (AMD EPYC).", "r²SCAN relaxation (12 atoms, 60 k-points, 4 steps): 12 s on 4 vCPUs (AMD EPYC).", "r²SCAN single point with band energies (12 atoms, 60 k-points, bands at 128 k-points): 9 s on 16 vCPUs (AMD EPYC).", "r²SCAN single point with band energies (12 atoms, 60 k-points, bands at 15 k-points): 9 s on 4 vCPUs (AMD EPYC).", "Together these used 6.4 vCPU-minutes."]}}